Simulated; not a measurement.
{"formula": "Ta2PdS6", "space_group": "C2/m", "property": "point defect", "of": {"defect": "interstitial Ta"}, "method": {"name": "HSE06 supercell at one k-point, with the atoms held where r²SCAN+rVV10 left them after a search in PBEsol, and corrected for its size", "program": "VASP 6.6.1, with our DFT code for the band gap and the permittivities, our DFT code for the step to the valence-band top, and pydefect 0.10.1 for the correction", "known_error": "This sort of defect wasn't checked systematically, but donors' levels deeper than 0.1 eV were 0.3 eV from measured ones on average, and anion vacancies' 0.5 eV; those tests had no host whose gap r²SCAN closes. Any check of this hybrid's levels against measurement, here or in the notes, used r²SCAN's step from the supercell's highest filled level to the valence-band top. None was repeated with the hybrid's own step, which is used here. That step is calculated in our DFT code, and is taken to be the same in VASP."}, "notes": ["Charges from +5 to +1 were calculated, in a supercell of 54 atoms whose images lie 9.8 Å apart. There, at one mean-value k-point, away from Γ, VASP relaxed 18 defect structures with PBEsol, and then, with r²SCAN+rVV10, the best at each charge that the defect held. A relaxation stops, often at its first step in the second functional, once it is predicted to gain under 4 meV more in the first or 8 meV in the second, and that gain is counted. One that runs out of steps may have up to 50 meV left. The size correction (after Kumagai and Oba) uses a static permittivity of 6 to 62 by axis, from our DFT code's perturbation theory with r²SCAN. That functional gives this crystal next to no gap, so the permittivity is a rough one, from a coarse k-mesh that avoids the points of high symmetry, and with the response to a field in HSE06.", "Each charge's spin was chosen at a k-point that splits degenerate levels, and in PBEsol unless another came close there, so a higher one may be the true one. Only its likeliest places were calculated, so a lower one may have been missed. Only the nearest neighbours are listed, so longer bonds may be left out.", "The values leave out spin–orbit coupling."], "caution": "Some of these results are doubtful; see the notes after them.", "structure": {"cell": {"a": 11.893, "b": 3.278, "c": 9.992, "beta": 115.71}, "sites": [["Pd", "2a", 0, 0, 0], ["Ta", "4i", 0.3151, 0, 0.7059], ["S", "4i", 0.0128, 0, 0.241], ["S", "4i", 0.2172, 0, 0.1277], ["S", "4i", 0.3397, 0, 0.4592]], "relaxed_in": "r²SCAN+rVV10", "starting_structure": "a measured one from the Crystallography Open Database"}, "values": {"host_band_gap_eV": 0.3, "stable_charges": null, "transition_levels": [{"charges": "+3/+2", "above_valence_band_eV": 0.15, "below_conduction_band_eV": 0.16}, {"charges": "+2/+1", "above_valence_band_eV": null, "below_conduction_band_eV": null}, {"charges": "+1/0", "above_valence_band_eV": null, "below_conduction_band_eV": null}]}, "ground_state": {"method": "r²SCAN+rVV10", "program": "our DFT code", "energy_above_hull_meV_per_atom": 0, "magnetic_order": "none"}, "notes_on_the_results": {"notes": ["VASP then ran HSE06 on six of the defect's structures and on the perfect cell, with the atoms held. Those are the states that were stable in r²SCAN or might become so, with any other spin that lay lowest in PBEsol but that neither of the two could hold, and the hybrid hasn't tested any other charge. The valence-band top is the perfect cell's highest level, moved by HSE06's own step from its k-point to the true top, and the gap of 0.3 eV is HSE06's by our DFT code. The step from the perfect cell's highest filled level to the valence-band top is 0.70 eV, by two HSE06 runs in our DFT code on r²SCAN+rVV10's structures: the perfect supercell at its one k-point, and the crystal's own cell on a k-mesh. Having only one k-point shifts that level, usually downwards through the exact exchange, and counting the step from it cancels that error.", "As the Fermi level rises through the gap, the defect's charge seems to go from +3 to +2, then +1, then 0. (+3/+2) lies 0.15 eV above the valence-band top and 0.16 eV below the conduction-band bottom. (+2/+1) isn't settled: at a charge of +1, a further electron may well be held like the one before it, but this method can't show by how much. (+1/0) isn't settled: at a charge of +1, a further electron may well be held like the one before it, but this method can't show by how much. It isn't known whether the defect can turn negative.", "At a charge of +3, with two unpaired electrons and 65% of the atoms' spin on one Ta and one Pd, it has 6 S at 2.43 to 2.65 Å. At a charge of +2, with one unpaired electron and 46% of the atoms' spin on one Pd, it has 6 S at 2.41 to 2.64 Å.", "Where Ta has a partly filled d or f shell, its levels are less sure, since its structures and spins come from semilocal functionals, and a hybrid too can misplace such a shell. That near the valence-band top, and at so high a charge, (+3/+2) may not lie in the gap at all, given the error of the correction for the cell's size.", "These further numbers aren't settled. By HSE06's own states, at +5, +4, +3, +2 and +1, (+2/+1) lies 0.07 eV inside the conduction band.", "In r²SCAN another spin lay about as low at a charge of +3. The hybrid may not have been run with that spin, so such a charge may be more stable than it seems here.", "At one or more charges, the potentials at the distant atoms, on which the correction for the supercell's size is aligned, disagree among themselves. So that correction is unusually uncertain there, and the values that it's likeliest to spoil aren't given.", "The remaining notes are on the crystal's structure and ground state.", "The ground state's bands, in r²SCAN+rVV10, touch or overlap only slightly, and that functional can close a real gap."]}, "run_times": {"this_property": ["Our DFT code, r²SCAN single point (9 atoms, 54 k-points): 6 s on 4 vCPUs (AMD EPYC).", "Our DFT code, r²SCAN single point (9 atoms, 525 k-points): 9 s on 16 vCPUs (AMD EPYC).", "Our DFT code, r²SCAN single point with band energies, 3 runs (9 atoms, 288 k-points): from 7 s (bands at 63 k-points) to 29 s (bands at 1,215 k-points) on 16 vCPUs, summing to 50 s.", "Our DFT code, r²SCAN single point with band energies (9 atoms, 288 k-points, bands at 25 k-points): 15 s on 4 vCPUs (AMD EPYC).", "Our DFT code, HSE06 single point with band energies, 3 runs (9 atoms, 108 k-points): from 2.1 min (bands at 6 k-points) to 2.4 min (bands at 11 k-points) on 16 vCPUs (AMD EPYC), summing to 6.8 min.", "Our DFT code, HSE06 single point (9 atoms, 108 k-points): 93 s on 16 vCPUs (AMD EPYC).", "Our DFT code, r²SCAN single point with band energies (9 atoms, 108 k-points, bands at 4 k-points): 9 s on 4 vCPUs (AMD EPYC).", "Our DFT code, r²SCAN DFPT permittivity and Born charges with their ground state, stopped by an error (9 atoms, 54 k-points): 70 s on 16 vCPUs (AMD EPYC).", "Our DFT code, HSE06 DFPT permittivity and Born charges with their ground state (9 atoms, 54 k-points): 29 min on 16 vCPUs (AMD EPYC).", "Our DFT code, r²SCAN DFPT Γ-point phonons with their ground state (9 atoms, 54 k-points): 3.5 min on 16 vCPUs (AMD EPYC).", "pydefect, finite-size charge corrections, 33 runs: 2 to 3 s each on 4 vCPUs, summing to 80 s.", "Our DFT code, HSE06 single point of the perfect supercell for the step to the valence-band top (54 atoms, 1 k-point): 24 s on 16 vCPUs (Intel Xeon).", "Our DFT code, HSE06 single point with band edges for the step to the valence-band top (9 atoms, 120 k-points): 39 s on 16 vCPUs (Intel Xeon).", "Its runs, timed or not, include those on the perfect crystal, and the semilocal search for the defect's structures."]}}